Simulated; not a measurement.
{"formula": "Na2MgSi5O12", "space_group": "P2/c", "property": "point defect", "of": {"defect": "Na vacancy", "site": ["Na", "2e", 0, 0.052, 0.25]}, "method": {"name": "DD-RSH-CAM supercell at one k-point, with the atoms held where r²SCAN left them after a search in PBEsol (or, for a state with two separate holes, where PBEsol+U then moved them), and corrected for its size", "program": "VASP 6.6.1, with our DFT code for the band gap and the permittivities, and pydefect 0.10.1 for the correction", "known_error": "This sort of defect wasn't checked systematically, but donors' levels deeper than 0.1 eV were 0.4 eV from measured ones on average, and anion vacancies' 0.2 eV. No level for a second hole on a separate O was checked against measurement."}, "notes": ["Charges from +1 to −1 were calculated, in a supercell of 120 atoms whose images lie 10.1 Å apart. There, at one mean-value k-point, away from Γ, VASP relaxed nine defect structures with PBEsol, and then, with r²SCAN, the best at each charge that the defect held. A relaxation stops, often at its first step in the second functional, once it is predicted to gain under 4 meV more in the first or 8 meV in the second, and that gain is counted. One that runs out of steps may have up to 50 meV left. The size correction (after Kumagai and Oba) uses a static permittivity of 6.5 to 7.7 by axis. Of two sites it is on the one that is lowest at a charge of −1, by 0.13 eV in PBEsol. Its other charges were started only there, and on another site its levels may differ.", "The remaining notes are on the crystal's structure and ground state.", "The gap in r²SCAN is typically 20 to 30% too narrow, by our tests."], "caution": "Some of these results are doubtful; see the notes after them.", "values": {"host_band_gap_eV": 9.44, "stable_charges": [1, 0, -1], "further_charges_may_be_stable": true, "transition_levels": [{"charges": "+1/0", "above_valence_band_eV": 2.1, "below_conduction_band_eV": 7.34}, {"charges": "0/-1", "above_valence_band_eV": 2.61, "below_conduction_band_eV": 6.83}]}, "structure": {"cell": {"a": 5.272, "b": 8.629, "c": 9.236, "beta": 104.62}, "sites": [["Na", "2e", 0, 0.052, 0.25], ["Na", "2f", 0.5, 0.4571, 0.25], ["Mg", "2e", 0, 0.6553, 0.25], ["Si", "2f", 0.5, 0.8469, 0.25], ["Si", "4g", 0.1989, 0.3351, 0.4628], ["Si", "4g", 0.3182, 0.1515, 0.0448], ["O", "4g", 0.0854, 0.2472, 0.0924], ["O", "4g", 0.1929, 0.4942, 0.9018], ["O", "4g", 0.2606, 0.1558, 0.8621], ["O", "4g", 0.3004, 0.307, 0.6439], ["O", "4g", 0.3168, 0.0151, 0.6243], ["O", "4g", 0.3994, 0.2336, 0.3872]], "relaxed_in": "r²SCAN", "starting_structure": "a measured one from the Crystallography Open Database"}, "ground_state": {"method": "r²SCAN", "program": "our DFT code", "energy_above_hull_meV_per_atom": 13, "magnetic_order": "none"}, "notes_on_the_results": {"notes": ["VASP then ran DD-RSH-CAM on three of the defect's structures and on the perfect cell, with the atoms held. Those are the states that were stable in r²SCAN or might become so, and the hybrid hasn't tested any other charge. The valence-band top is the perfect cell's highest level, moved by r²SCAN's step from its k-point to the true top, and the gap of 9.4 eV is DD-RSH-CAM's by our DFT code. DD-RSH-CAM's share of exact exchange falls from 100% at short range to 37% at long range, which is the inverse of the crystal's electronic permittivity, and is half way between at 0.3 Å.", "At a charge of +1, DD-RSH-CAM was also run on a state with two holes on separate O atoms and parallel spins, which PBEsol and r²SCAN seldom keep. For its structure, VASP relaxed the state at a charge of 0 in PBEsol with a Hubbard U of 7 eV on O's 2p shell. It then started a second hole on the nearby O at which an electron's energy is highest. The atoms' moves as that hole settled were added to the structure that the hybrid has at 0, and the atoms were held there. No energy here includes the U. With its holes 3.1 Å apart, and both 4.2 Å from the defect, it lies 1.46 eV below the search's own state at a charge of +1, and so is the one that counts. The search's state has no spin, and holds both holes in an O–O bond of 1.55 Å, a peroxide. The search may have missed a peroxide on another pair of O atoms that is lower than either state. That would put the second hole's level further above the valence-band top, and could leave the charge between the two levels unstable. The separate holes were calculated on no other pair of O atoms, nor with opposed spins, so a state with two holes may lie lower than any here. Nor was a third hole started on a further O, which might add a level.", "As the Fermi level rises through the gap, the defect's charge goes from +1 to 0, then −1. (+1/0) lies 2.10 eV above the valence-band top and 7.34 eV below the conduction-band bottom. (0/−1) lies 2.61 eV above the valence-band top and 6.83 eV below the conduction-band bottom.", "Counting from the valence-band top, the study from r²SCAN's energies, in HSE06's gap of 7.0 eV, has (0/−1) at 1.80 eV. That puts (0/−1) 5.20 eV below HSE06's conduction-band bottom. That study's energy at a charge of 0 isn't plain r²SCAN's, whose self-interaction tends to spread a carrier. The trapped hole's energy is taken from its orbital, as calculated in the same structure without that carrier.", "At a charge of −1, its 8 nearest O (at first 2.33 to 2.67 Å away) move about 0.05 Å outwards. At a charge of 0, with one unpaired electron and 93% of the atoms' spin on two O, its 8 nearest O (at first 2.33 to 2.67 Å away) move by up to 0.2 Å outwards and 0.1 Å inwards. At a charge of +1, with two unpaired electrons and 89% of the atoms' spin on three O, its 8 nearest O (at first 2.33 to 2.67 Å away) move by up to 0.2 Å outwards and 0.1 Å inwards.", "At a charge of +1, DD-RSH-CAM leaves a force of 1.0 eV/Å, net of any in the perfect cell, on an atom, so that state might gain up to some tenths of an eV by relaxing. With self-interaction taken out, the study in r²SCAN traps a hole 1.80 eV from the valence-band top, at a charge of 0. Methods can differ by half an eV or more on such a carrier, even on one structure.", "Except in the state with two separate holes, each charge's spin was chosen at a k-point that splits degenerate levels, and in PBEsol unless another came close there, so a higher one may be the true one.", "No opposite charge draws the last hole at a charge of +1, and the hybrid wasn't run on a hole that traps itself in the perfect crystal. So it may belong or pass to the host, and that charge may not be stable. In our tests on nine oxides of Zn, Cd or main-group metals, DD-RSH-CAM's gap was always wider than the measured one, by 0.7 eV on average. So this gap may be too wide, and levels may lie nearer one edge or both than is given."]}, "run_times": {"this_property": ["Our DFT code, r²SCAN DFPT permittivity and Born charges with their ground state (40 atoms, 24 k-points, further k-points of its own for the field's response): 18 s on 16 vCPUs (AMD EPYC).", "Our DFT code, RPA@r²SCAN dielectric matrix at one q-point with its ground state (40 atoms, 2 k-points, 1,696 empty bands, 150 eV screening cutoff): 1.9 min on 16 vCPUs (Intel Xeon).", "Our DFT code, DD-RSH-CAM single point (40 atoms, 16 k-points): 77 s on 16 vCPUs (AMD EPYC).", "Our DFT code, DD-RSH-CAM's screened stand-in single point with band energies (40 atoms, 16 k-points, bands at 1 k-point): 91 s on 16 vCPUs (AMD EPYC).", "Our DFT code, r²SCAN single point (40 atoms, 24 k-points): 16 s on 4 vCPUs (AMD EPYC).", "Our DFT code, HSE06 single point with band energies (40 atoms, 16 k-points, bands at 1 k-point): 2.4 min on 16 vCPUs (Intel Xeon).", "Our DFT code, r²SCAN single point with band energies (40 atoms, 54 k-points, bands at 4 k-points): 10 s on 16 vCPUs (Intel Xeon).", "Our DFT code, r²SCAN DFPT Γ-point phonons, permittivity and Born charges with their ground state (40 atoms, 24 k-points, further k-points of its own for the field's response): 1.7 min on 16 vCPUs (AMD EPYC).", "pydefect, finite-size charge corrections, 17 runs: 2 to 7 s each on 4 vCPUs, summing to 60 s.", "Its runs, timed or not, include those on the perfect crystal, and the semilocal search for the defect's structures."]}}